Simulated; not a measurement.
{"series": "Sharp joins with Al3Y(0001)", "what_changes": "the other conductor, and with it the match of the lattices", "about": "These values are gathered from the members' own records, and the series may have further members that aren't given here. A pair of members is compared in the methods that have both. The methods disagree on it if two put it in opposite orders, each by more than any stated margin, and it's otherwise too close to tell if one is within that margin. Signs are counted likewise. A percentage is null where the mean size is within the margin. Agreement between methods doesn't show that they're right.", "quantities": [{"quantity": "the specific resistance at 300 K, in fΩ m²", "methods_and_checks": ["Landauer transmission at zero bias between perfect leads, by plane-wave DFT, with every method on one structure. The value is 1/G − (1/G₁ + 1/G₂)/2, where G₁ and G₂ are the ballistic conductances of the two leads alone. This method missed its lab check. On sharp joins of 27 pairs of elemental metals, the main method differed from the resistances measured in cold, mostly sputtered multilayers by a factor of 1.8 on average, with 16 too high, and several off by over threefold. A magnet counted by a quarter of the sum of its two spins' resistances. Without the 4 pairs that mix most in those samples the mean factor was 1.6. Where two pairs' measurements differ by over 75%, it ordered them rightly 83% of the time. Through a layer of h-BN it was many orders of magnitude under the one measurement, whose transferred sheet may not have been in clean contact. We found no usable measurement for a conducting liner, a residue or a compound's join."], "members": [{"member": "Cu(111)", "note": "19:3 cells of Cu:Al3Y, with their closest rows 7° apart and strains of up to 0.5%. Other forms, in r²SCAN: 1.1 (0.04 J/m² higher).", "r²SCAN": 1.12, "PBEsol": 1.12, "LAK": 1.13}, {"member": "Mo(110)", "note": "20:4 cells of Mo:Al3Y, with their closest rows 24° apart and strains of up to 2.4%. Other forms, in r²SCAN: 1.93 (0.02 J/m² higher).", "r²SCAN": 1.99, "PBEsol": 1.91, "LAK": 2.08}, {"member": "Ru(0001)", "note": "16:3 cells of Ru:Al3Y, with their closest rows 30° apart and strains of up to 0.4%.", "r²SCAN": 1.71, "PBEsol": 1.69, "LAK": 1.73}], "agreement": {"margin": 0.02, "all methods": {"on_each_member's_sign": {"agree": 3, "disagree": 0}, "on_each_pair's_order": {"agree": 3, "disagree": 0}}, "PBEsol against r²SCAN": {"on_each_member's_sign": {"agree": 3, "disagree": 0}, "on_each_pair's_order": {"agree": 3, "disagree": 0}, "mean_difference": -0.0333, "mean_absolute_difference_as_percent_of_the_mean_size": 2.1, "mean_absolute_difference_in_changes_between_members_as_percent_of_their_mean_size": 9.2}, "LAK against r²SCAN": {"on_each_member's_sign": {"agree": 3, "disagree": 0}, "on_each_pair's_order": {"agree": 3, "disagree": 0}, "mean_difference": 0.04, "mean_absolute_difference_as_percent_of_the_mean_size": 2.5, "mean_absolute_difference_in_changes_between_members_as_percent_of_their_mean_size": 9.2}}}, {"quantity": "the work of adhesion (the least, where several interfaces were parted), in J/m²", "methods_and_checks": ["Plane-wave DFT, at 0 K, with the other methods as single points. Works of adhesion missed our lab check, on 12 similar pairs, nearly all with Cu. Clean cells at 0 K differed from the measurements, most of which were made hot, by 99% of their size on average (10 too high)."], "members": [{"member": "Cu(111)", "note": "19:3 cells of Cu:Al3Y, with their closest rows 7° apart and strains of up to 0.5%.", "r²SCAN": 2.58, "PBEsol": 2.74, "RPBE": 2.01}, {"member": "Mo(110)", "note": "20:4 cells of Mo:Al3Y, with their closest rows 24° apart and strains of up to 2.4%.", "r²SCAN": 3.27, "PBEsol": 3.42, "RPBE": 2.8}, {"member": "Ru(0001)", "note": "16:3 cells of Ru:Al3Y, with their closest rows 30° apart and strains of up to 0.4%.", "r²SCAN": 3.72, "PBEsol": 3.89, "RPBE": 3.15}], "agreement": {"margin": 0.05, "all methods": {"on_each_member's_sign": {"agree": 3, "disagree": 0}, "on_each_pair's_order": {"agree": 3, "disagree": 0}}, "PBEsol against r²SCAN": {"on_each_member's_sign": {"agree": 3, "disagree": 0}, "on_each_pair's_order": {"agree": 3, "disagree": 0}, "mean_difference": 0.16, "mean_absolute_difference_as_percent_of_the_mean_size": 5.0, "mean_absolute_difference_in_changes_between_members_as_percent_of_their_mean_size": 1.8}, "RPBE against r²SCAN": {"on_each_member's_sign": {"agree": 3, "disagree": 0}, "on_each_pair's_order": {"agree": 3, "disagree": 0}, "mean_difference": -0.537, "mean_absolute_difference_as_percent_of_the_mean_size": 16.8, "mean_absolute_difference_in_changes_between_members_as_percent_of_their_mean_size": 8.8}}}]}